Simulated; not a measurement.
{"formula": "Ti3AlC4", "space_group": "Pm-3m", "property": "surface energy and work function", "of": {"face": "(1 0 0)", "terminations": ["Ti2C2, with TiAlC2 at 2.16 Å beneath it as cut", "TiAlC2, with Ti2C2 at 2.16 Å beneath it as cut"]}, "method": {"name": "r²SCAN on a slab", "program": "dft", "known_error": "In our r²SCAN tests, work functions were 0.2 eV too low on average and up to 0.7 (37 faces of 16 crystals), and five elements' mean surface energies within 21% of measurement; compounds' are untested."}, "notes": ["The surface stress is rough: in our test on one face of a metal, it went from 0.8 to 1.9 N/m with the mesh and the thickness.", "The cut breaks 21.5 Ti–Al (3.05 Å), 21.5 Ti–Ti (3.05 Å), 16.1 Ti–C (2.16 Å) and 5.4 Al–C (2.16 Å) bonds per nm², for the two new faces together.", "The slab's two sides differ, so its energy and stress are their means, and any pair of numbers is in the order of the terminations.", "The slab is bare and stoichiometric. A learned potential (PET-OMat) chose its cut and starting positions, from which r²SCAN relaxed it, with its middle held. A reconstruction may have been missed, and no other thickness was tried."], "structure": {"cell": {"a": 4.314}, "sites": [["Ti", "3c", 0, 0.5, 0.5], ["Al", "1a", 0, 0, 0], ["C", "1b", 0.5, 0.5, 0.5], ["C", "3d", 0.5, 0, 0]], "relaxed_in": "r²SCAN", "starting_structure": "an ordered model of a disordered alloy, made by putting other elements into a structure from the Materials Project or the Crystallography Open Database and relaxing it with the learned potential PET-OMat", "slab": {"atoms": 24, "thickness_A": 12.9, "surface_cell": {"a": 4.31, "b": 4.31, "gamma": 90.0}}}, "values": {"mean_surface_energy_J_per_m2": 1.61, "work_function_eV": [4.91, 4.74], "mean_tensile_surface_stress_averaged_over_directions_N_per_m": 3.9, "outer_atoms_move_out_from_slab_middle_A": [{"Ti": -0.09, "C": {"least": -0.07, "greatest": 0.12}}, {"Ti": -0.01, "Al": -0.12, "C": 0.02}]}, "ground_state": {"method": "r²SCAN", "program": "dft", "energy_above_hull_meV_per_atom": 233, "magnetic_order": "none"}, "run_times": {"this_property": ["The learned potential PET-OMat, first guess at the structure, which DFT may not use (8 atoms): 12 s on 4 vCPUs (AMD EPYC).", "The learned potential PET-OMat, screening and relaxations of candidate slabs, 3 runs (at most 112 atoms): from 48 s (1 face) to 86 s (7 faces) on 16 vCPUs (Intel Xeon), summing to 3.1 min.", "r²SCAN relaxation in a fixed cell, 4 runs (cell with vacuum): from 9 s (24 atoms, 81 k-points, 5 steps) to 1.7 min (48 atoms, 36 k-points, 12 steps) on 16 vCPUs (AMD EPYC), summing to 3.2 min.", "r²SCAN single point, 4 runs (cell with vacuum): from 12 s (24 atoms, 169 k-points) to 66 s (48 atoms, 78 k-points) on 16 vCPUs (AMD EPYC), summing to 2.8 min.", "r²SCAN single point, 3 runs (8 atoms): from 16 s (2,704 k-points) to 35 s (2,652 k-points) on 4 vCPUs (AMD EPYC), summing to 85 s.", "Together these used 2.5 vCPU-hours.", "These runs were for 4 cuts of its faces together."]}}